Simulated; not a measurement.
{"formula": "Li6Au5Cd", "space_group": "Immm", "property": "electric field gradients and quadrupole couplings", "method": {"name": "r²SCAN", "program": "dft", "known_error": "These runs use's own PAW data, which differ from the ground state's."}, "notes": ["The gradients are for atoms at rest. Vzz is the tensor's principal value of largest size. A coupling is the size of eQVzz/h, for the isotope's tabulated quadrupole moment Q (Stone, IAEA, INDC(NDS)-0833, 2021). A site's number counts its element's sites in the structure's order.", "Spin–orbit coupling is left out, which can move the gradients at and beside Au. In our tests it moved some heavy elements' by next to nothing, and Bi's in Bi₂Se₃ by over half."], "caution": "Some of these results are doubtful; see the notes after them.", "structure": {"cell": {"a": 4.364, "b": 6.365, "c": 13.068}, "sites": [["Li", "4g", 0, 0.2304, 0], ["Li", "8l", 0, 0.2602, 0.3277], ["Au", "2b", 0, 0.5, 0.5], ["Au", "4i", 0, 0, 0.1697], ["Au", "4j", 0.5, 0, 0.3407], ["Cd", "2c", 0.5, 0.5, 0]], "relaxed_in": "r²SCAN", "starting_structure": "a calculated one from the Alexandria database"}, "values": {"sites": {"Li1": {"Vzz_1e21_V_per_m2": 0.03}, "Li2": {"Vzz_1e21_V_per_m2": 0.04}, "Au1": {"Vzz_1e21_V_per_m2": -1.74, "asymmetry": 0.29, "Vzz_axis": "along c", "isotope": "197Au", "quadrupole_coupling_size_MHz": 23.0, "highest_NQR_line_MHz": 11.7}, "Au2": {"Vzz_1e21_V_per_m2": 3.77, "asymmetry": 0.33, "Vzz_axis": "along b", "isotope": "197Au", "quadrupole_coupling_size_MHz": 49.9, "highest_NQR_line_MHz": 25.4}, "Au3": {"Vzz_1e21_V_per_m2": 3.55, "asymmetry": 0.37, "Vzz_axis": "along b", "isotope": "197Au", "quadrupole_coupling_size_MHz": 47.0, "highest_NQR_line_MHz": 24.0}, "Cd": {"Vzz_1e21_V_per_m2": 1.65, "asymmetry": 0.84}}}, "ground_state": {"method": "r²SCAN", "program": "dft", "energy_above_hull_meV_per_atom": 4, "magnetic_order": "none"}, "notes_on_the_results": {"notes": ["At Au1, a coarser mesh of k-points changes the gradient by 6%.", "At Au2, a coarser mesh of k-points changes the gradient by 5%.", "At Au3, a coarser mesh of k-points changes the gradient by 7%.", "By Löwdin's projections in the DFT code, Au1's d orbitals hold 9.85 electrons, and dxy + dx²−y² − (dxz + dyz)/2 − dz² is 0.00, with z along the axis of Vzz; Au2's d orbitals hold 9.85 electrons, and dxy + dx²−y² − (dxz + dyz)/2 − dz² is −0.01, with z along the axis of Vzz; Au3's d orbitals hold 9.85 electrons, and dxy + dx²−y² − (dxz + dyz)/2 − dz² is −0.01, with z along the axis of Vzz. These counts move charge from anions to cations, so they compare only between sites with like neighbours, and to about 0.03 electron. A positive imbalance makes Vzz more positive, but uneven p orbitals, which aren't counted, often outweigh it.", "The gradient at Au1, Au2 and Au3 is less sure than the known error says. Those of linear gold(I) were 11 to 38% too small, and those of square-planar gold(III) up to 1.9 mm/s off, most of all where the measured one is near zero.", "At Li1, Li2 and Cd, a coarser mesh of k-points may change the gradient by up to a quarter, or by 0.04 × 10²¹ V/m² where it is small.", "At Li1 the asymmetry comes out as 0.84, and 7Li's coupling and highest NQR line as 0.026 and 0.015 MHz. Only Vzz is given as a value, and it shows only that the gradient is near zero, since in a metal so small a one may be mostly the k-mesh's noise.", "At Li2 the asymmetry comes out as 0.56, and 7Li's coupling and highest NQR line as 0.034 and 0.018 MHz. Only Vzz is given as a value, and it shows only that the gradient is near zero, since in a metal so small a one may be mostly the k-mesh's noise.", "Where the asymmetry is near 1, Vzz's sign and axis say little."]}, "run_times": {"this_property": ["r²SCAN single point with electric field gradients (12 atoms, 1,080 k-points): 2.1 min on 4 vCPUs (Intel Xeon).", "r²SCAN single point with electric field gradients on a coarser k-mesh as a check (12 atoms, 480 k-points): 48 s on 4 vCPUs (Intel Xeon).", "r²SCAN single point (12 atoms, 480 k-points): 58 s on 4 vCPUs (Intel Xeon).", "Together these used 15 vCPU-minutes."]}}